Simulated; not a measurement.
{"formula": "C4H14Br4N2Sn", "space_group": "P2_1/c", "property": "Bader charges", "method": {"name": "r²SCAN+rVV10, with Bader's analysis of the density", "program": "our DFT code", "known_error": "In our tests on over 100 crystals, our DFT code's and VASP's mean charges of an element differed by 0.01 e in the median, and by about 0.3 e at most, in perchlorates, where our DFT code's match a calculation with all the electrons."}, "notes": ["Sites are numbered by element in the order of the structure's list, and are given only where an element's atoms differ by 0.05 e or more.", "A Bader charge is not an oxidation state: in a salt it's usually smaller, and in an alloy it also counts how the atoms share the space.", "Our own script averages the atoms' charges, and gives any maximum of the density on a bond between two like atoms of a non-metal or metalloid to those atoms.", "The values leave out spin–orbit coupling.", "The remaining notes are on the crystal's structure and ground state.", "In a crystal of molecules, the gap in r²SCAN+rVV10 was typically 35 to 45% narrower than by G₀W₀ in our tests."], "structure": {"cell": {"a": 6.492, "b": 11.888, "c": 8.13, "beta": 95.46}, "sites": [["N", "4e", 0.2581, 0.078, 0.1687], ["H", "4e", 0.1204, 0.1115, 0.3878], ["H", "4e", 0.1809, 0.2497, 0.1702], ["H", "4e", 0.2163, 0.528, 0.8713], ["H", "4e", 0.3187, 0.2062, 0.0015], ["H", "4e", 0.3921, 0.0858, 0.4142], ["H", "4e", 0.3799, 0.0305, 0.1367], ["H", "4e", 0.4515, 0.22, 0.2022], ["Sn", "2a", 0, 0, 0], ["C", "4e", 0.2453, 0.0604, 0.3474], ["C", "4e", 0.305, 0.1966, 0.1332], ["Br", "4e", 0.1652, 0.6914, 0.5926], ["Br", "4e", 0.2518, 0.0124, 0.7686]], "relaxed_in": "r²SCAN+rVV10", "starting_structure": "a measured one from the Crystallography Open Database"}, "values": {"mean_charges_e": {"N": -1.16, "H": 0.11, "Sn": 1.92, "C": 0.27, "Br": -0.56}, "charges_of_unlike_sites_e": {"H1": 0.07, "H2": 0.07, "H3": 0.07, "H4": 0.05, "H5": 0.04, "H6": 0.42, "H7": 0.06}, "mean_basin_volumes_Å3": {"N": 10.1, "H": 6.1, "Sn": 13.7, "C": 9.0, "Br": 38.4}}, "ground_state": {"method": "r²SCAN+rVV10", "program": "our DFT code", "energy_above_hull_meV_per_atom": 106, "magnetic_order": "none"}, "run_times": {"this_property": ["Our DFT code, r²SCAN+rVV10 single point with Bader charges (50 atoms, 72 k-points): 24 s on 16 vCPUs (AMD EPYC)."]}}